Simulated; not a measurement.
{"formula": "Pd3Pt", "space_group": "Pm-3m", "property": "magnetic ordering temperature, exchange couplings and magnons", "method": {"name": "r²SCAN linear response, with a classical Monte Carlo", "program": "The DFT code and UppASD 6.0.2"}, "notes": ["The spins are turned slightly, with all the electrons free to relax, and the energy is mapped on E = −Σ J e·e over pairs of unit vectors, so a positive J favours parallel spins.", "The Curie–Weiss temperature is much rougher than an ordering temperature, and can have the wrong sign where couplings compete.", "A coupling's neighbours are the number of such pairs that an atom of its first site has, on average.", "The values leave out spin–orbit coupling.", "The remaining notes are on the crystal's structure and ground state.", "The magnetic orders were compared without spin–orbit coupling, which is strong on Pt, and can change which is lowest."], "caution": "Some of these results are doubtful; see the notes after them.", "values": {"curie_temperature_K": 220, "mean_field_temperature_K": 284, "curie_weiss_temperature_K": 284, "model_keeps_the_order": true, "magnon_bandwidth_meV": 653, "mean_spins_with_what_they_induce_μB": {"Pd": 0.31, "Pt": 0.36}, "chief_couplings": [{"pair": "Pd–Pd", "distance_Å": 2.77, "neighbours": 8, "J_meV": 3.71}, {"pair": "Pd–Pd", "distance_Å": 3.92, "neighbours": 2, "J_meV": 1.89}, {"pair": "Pd–Pd", "distance_Å": 3.92, "neighbours": 4, "J_meV": -0.46}, {"pair": "Pd–Pd", "distance_Å": 5.54, "neighbours": 8, "J_meV": 1.7}, {"pair": "Pd–Pd", "distance_Å": 5.54, "neighbours": 4, "J_meV": 0.29}, {"pair": "Pd–Pt", "distance_Å": 2.77, "neighbours": 4, "J_meV": 7.41}, {"pair": "Pd–Pt", "distance_Å": 4.8, "neighbours": 8, "J_meV": 0.34}, {"pair": "Pd–Pt", "distance_Å": 6.19, "neighbours": 8, "J_meV": -0.4}, {"pair": "Pd–Pt", "distance_Å": 8.31, "neighbours": 4, "J_meV": -0.63}, {"pair": "Pd–Pt", "distance_Å": 8.31, "neighbours": 8, "J_meV": -0.13}, {"pair": "Pt–Pt", "distance_Å": 3.92, "neighbours": 6, "J_meV": -0.66}]}, "structure": {"cell": {"a": 3.916}, "sites": [["Pd", "3c", 0, 0.5, 0.5], ["Pt", "1a", 0, 0, 0]], "relaxed_in": "r²SCAN", "starting_structure": "a calculated one from the Alexandria database"}, "ground_state": {"method": "r²SCAN", "program": "dft", "energy_above_hull_meV_per_atom": 4, "magnetic_order": "ferromagnetic"}, "notes_on_the_results": {"notes": ["In this calculation it is a metal.", "All of one atom's couplings add up to: Pd +69.4, Pt +83.5 meV. The model fades them out between 12 and 24 Å, and each sum is of the faded ones, though the chief couplings are given whole.", "In the model this order is stable against every small turn, so no spiral, canting or other order lies lower.", "Moments this small change their size as they turn, which the model leaves out, so the temperatures may be wrong by a factor of two or more. Couplings that oppose this order cancel 31% of those that favour it. The Monte Carlo's figure is sensitive to errors in that share.", "The magnons are from linear spin-wave theory without anisotropy, and the stiffness D of ħω = Dq² is 266 meV Å². That is an exchange stiffness A of 2.3 pJ/m. But the long waves depend too much on distant couplings for that to be given as a value. The higher magnons would be broadened by the electrons' spin flips. The model holds these small moments at a fixed size, so its magnons may be far off.", "The response is on a k-mesh of 1,458 points, with a smearing of 0.1 eV.", "A metal's distant couplings converge slowly. In our test on 142 metals of up to 16 atoms, by the force theorem, a k-mesh 1.5 times as fine, with the couplings faded out by 36 Å, changed the mean-field temperature by a median 1%. It changed those stiffnesses and magnon speeds that we would give as values by a median 3%, and one in ten by over 14%, and it reversed the order's stability against small turns in 9 of the metals.", "The remaining notes are on the crystal's structure and ground state.", "DFT often gives a metal weak moments that the real one lacks, so this one's may not be real.", "Spin–orbit coupling takes the ground state's largest spin moment from 0.42 to 0.27 μB."]}, "run_times": {"this_property": ["r²SCAN single point (4 atoms, 256 k-points, spin-polarised, light settings): 6 s on 4 vCPUs (Intel Xeon).", "r²SCAN single point with exchange couplings (4 atoms, 1,458 k-points, spin-polarised): 13 min on 4 vCPUs (Intel Xeon).", "UppASD, classical Heisenberg Monte Carlo temperature scan with the model's ground state and spin waves (4 spins and 7,848 couplings per cell, supercells of some thousands of spins): 12 min on 4 vCPUs (AMD EPYC).", "Together these used 98 vCPU-minutes."]}}